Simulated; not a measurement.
{"formula": "Cu2P3O9", "space_group": "C2/m", "property": "orbital make-up of the electronic states", "method": {"name": "r²SCAN+U (U = 3 eV on Cu), with Löwdin's projections of the states", "program": "our DFT code", "known_error": "In our tests on eleven compounds of Cr to Ni, VASP's U, which acts on other orbitals than our DFT code's, gave the d states 1 to 9 points more of the valence edge, in one made the lowest empty state another band's, and moved the d states' centre up by up to 0.4 eV and the anion's p down by up to 0.6 in the five where those were compared, while another choice of orbitals often changes a share by 10 to 60% of itself."}, "notes": ["Our DFT code projects the states on free atoms' orbitals, made orthogonal by Löwdin's method, and our own script averages over energy, so counts and shares are approximate.", "A shell's centre is the mean energy of the middle 80% of its filled states, over all its element's atoms, and its marks are the means around their 10% and 90% points. Its count includes its share of the bonds, so a formally empty shell has one too.", "Energies are from the Fermi level, and states are counted down to −12 eV. A shell may have gaps between its marks, so its centre is a mean and needn't be a level. Weight in a distant band can pull a mark far out, and the centre too.", "The U lowers the filled states of the shell that it acts on and raises the empty ones, so these figures depend on its size.", "Densities of states are of both spins, and are converged to about 5%, except beside narrow peaks and in dips. Those at the Fermi level are averaged over about 0.1 eV, so beside a steep edge they take in its tail.", "The rest of the states lies in shells that aren't named, such as most elements' outer s, or in no orbital, as between the atoms. Most metals' empty p shells aren't projected on, so their neighbours' counts and shares take in part of that weight.", "The remaining notes are on the crystal's structure and ground state.", "r²SCAN+U can choose the wrong magnetic order, or give one to a crystal that really has none.", "With a U, an order of the d orbitals can distort a crystal far more than it really does."], "caution": "Some of these results are doubtful; see the notes after them.", "structure": {"cell": {"a": 6.552, "b": 10.905, "c": 9.536, "beta": 96.39}, "sites": [["Cu", "4g", 0, 0.1454, 0], ["Cu", "4h", 0, 0.155, 0.5], ["P", "4i", 0.2448, 0, 0.753], ["P", "8j", 0.1305, 0.3665, 0.7459], ["O", "4i", 0.1105, 0, 0.8689], ["O", "4i", 0.1379, 0, 0.6035], ["O", "4i", 0.3047, 0, 0.3039], ["O", "8j", 0.1037, 0.3868, 0.2271], ["O", "8j", 0.1448, 0.2835, 0.6241], ["O", "8j", 0.2408, 0.3331, 0.8858]], "relaxed_in": "r²SCAN+U (U = 3 eV on Cu)", "starting_structure": "a calculated one from the Alexandria database"}, "values": {"filled_shells": {"Cu 3d": {"electrons_per_atom": 9.5, "centre_eV": -2.99, "lower_mark_eV": -5.2, "upper_mark_eV": -1.8}, "P 3p": {"electrons_per_atom": 1.0, "centre_eV": -7.69, "lower_mark_eV": -11.1, "upper_mark_eV": -4.0}, "O 2p": {"electrons_per_atom": 4.8, "centre_eV": -5.48, "lower_mark_eV": -8.7, "upper_mark_eV": -2.8}}, "states_at_the_fermi_level_per_eV_per_atom": 0.29, "mean_states_per_eV_per_atom_in_ranges_from_the_fermi_level": {"−1.5 to 0 eV": 0.048, "−0.3 to 0 eV": 0.24, "0 to 0.3 eV": 0.23, "0 to 1.5 eV": 0.048}, "shares_at_the_fermi_level_percent": {"Cu 3d": 79, "O 2p": 12, "P 3p": 1, "the rest": 8}, "states_at_the_fermi_level_per_eV_per_atom_of_its_element": {"Cu 3d": 1.61, "P 3p": 0.014, "O 2p": 0.055}}, "ground_state": {"method": "r²SCAN+U", "program": "our DFT code", "energy_above_hull_meV_per_atom": 64, "magnetic_order": "ferromagnetic", "kind_of_order_is_decided_in_this_method": false}, "notes_on_the_results": {"notes": ["What a shell has below the lowest energy that is counted, as in the 2s bands of N, O and F, is left out, so its count can be short. That limit may run through a band here, so the marks and centres of P 3p may depend on it.", "Within 1.5 eV of the Fermi level the density of states, per eV and atom and averaged over about 0.1 eV, is highest (0.33) at −0.05 eV. It stays above half of that from −0.18 to +0.28 eV. Within 1.5 eV of the Fermi level it is lowest (0.000) at +1.45 eV.", "The remaining notes are on the crystal's structure and ground state.", "The crystal's relaxation moved far from the starting structure.", "The crystal's relaxation began in space group P6_3/mcm with 28 atoms in the primitive cell, and didn't keep that symmetry.", "The lowest calculated mixture of competing phases rests on the fitted energy of Cu, with which that metal's compounds are usually off by 0.1 eV for each of its atoms, and seldom by over 0.3. Alloys and other metal-rich compounds of Cu are left out in r²SCAN+U, and one of them might lower the mixture.", "The magnetic order is undecided, since the lowest states are too close to rank with confidence.", "The electrons with a U may settle in several states, and this is the lowest that a search found in this cell.", "The ground state's Fermi level lies about 0.2 eV above a gap of about 1.5 eV, with 2 electrons between them for every 28 atoms, and about 0.3 eV below a gap of about 2.2 eV, with 2 holes between them for every 28 atoms.", "The crystal comes out as a metal with its U, which suits insulators: a U favours moments, and an order of charges or orbitals that would open a gap can be missed."]}, "run_times": {"this_property": ["Our DFT code, r²SCAN+U single point with density of states (28 atoms, 196 k-points, 1,008-point k-mesh for the density of states, spin-polarised): 3.9 min on 16 vCPUs (AMD EPYC)."]}}